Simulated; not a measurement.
{"series": "Ions by the loss of NH3 from B(NH3)X2, in the gas", "what_changes": "the ligand X", "about": "These values are gathered from the members' own records, and the series may have further members that aren't given here. A pair of members is compared in the methods that have both. The methods disagree on it if two put it in opposite orders, each by more than any stated margin, and it's otherwise too close to tell if one is within that margin. Signs are counted likewise. A percentage is null where the mean size is within the margin. Agreement between methods doesn't show that they're right.", "quantities": [{"quantity": "the threshold at 0 K of dissociative ionisation, in eV", "methods_and_checks": ["A threshold is the least energy that an electron has to bring for the parts at rest, with no barrier or resonance calculated, and a negative one means that the step gives out energy. Single points in PySCF, in a triple-zeta basis with diffuse functions (quadruple zeta for CCSD(T)), on ωB97X-D3(BJ) structures, with a shared spin–orbit shift and, unless the value is vertical, zero-point energy. A member may never have been made. Each ion has the lowest form that any start reached. Other isomers weren't searched for, and may lie lower. The check that follows covers only the members that are marked as within it. On 16 measured thresholds of dissociative ionisation (of halomethanes, three hydrides and three carbonyls), ωB97M-V is off by a mean of 0.25 eV (2.1%), which passes the limit of 3% that was set beforehand, as do its trends."], "members": [{"member": "e⁻ + BH2(NH3) → BH2⁺ + NH3 + 2 e⁻ (X = H)", "ωB97M-V": 9.45, "PBE0-D3(BJ)": 9.87, "r²SCAN-D4": 9.96, "B2GP-PLYP-D3(BJ)": 9.44, "CCSD(T)": 9.49}, {"member": "e⁻ + BMe2(NH3) → BMe2⁺ + NH3 + 2 e⁻ (X = Me)", "ωB97M-V": 6.65, "PBE0-D3(BJ)": 6.97, "r²SCAN-D4": 6.96, "B2GP-PLYP-D3(BJ)": 6.76, "CCSD(T)": 6.89}, {"member": "e⁻ + BCl2(NH3) → BCl2⁺ + NH3 + 2 e⁻ (X = Cl)", "ωB97M-V": 8.27, "PBE0-D3(BJ)": 8.61, "r²SCAN-D4": 8.58, "B2GP-PLYP-D3(BJ)": 8.35, "CCSD(T)": 8.41}], "agreement": {"margin": 0.05, "all methods": {"on_each_member's_sign": {"agree": 3, "disagree": 0}, "on_each_pair's_order": {"agree": 3, "disagree": 0}}, "PBE0-D3(BJ) against ωB97M-V": {"on_each_member's_sign": {"agree": 3, "disagree": 0}, "on_each_pair's_order": {"agree": 3, "disagree": 0}, "mean_difference": 0.36, "mean_absolute_difference_as_percent_of_the_mean_size": 4.4, "mean_absolute_difference_in_changes_between_members_as_percent_of_their_mean_size": 3.6}, "r²SCAN-D4 against ωB97M-V": {"on_each_member's_sign": {"agree": 3, "disagree": 0}, "on_each_pair's_order": {"agree": 3, "disagree": 0}, "mean_difference": 0.377, "mean_absolute_difference_as_percent_of_the_mean_size": 4.6, "mean_absolute_difference_in_changes_between_members_as_percent_of_their_mean_size": 7.1}, "B2GP-PLYP-D3(BJ) against ωB97M-V": {"on_each_member's_sign": {"agree": 3, "disagree": 0}, "on_each_pair's_order": {"agree": 3, "disagree": 0}, "mean_difference": 0.06, "mean_absolute_difference_as_percent_of_the_mean_size": 0.8, "mean_absolute_difference_in_changes_between_members_as_percent_of_their_mean_size": 4.3}, "CCSD(T) against ωB97M-V": {"on_each_member's_sign": {"agree": 3, "disagree": 0}, "on_each_pair's_order": {"agree": 3, "disagree": 0}, "mean_difference": 0.14, "mean_absolute_difference_as_percent_of_the_mean_size": 1.7, "mean_absolute_difference_in_changes_between_members_as_percent_of_their_mean_size": 7.1}}}, {"quantity": "the threshold at 0 K of dissociative attachment, with the electron on what remains, in eV", "methods_and_checks": ["A threshold is the least energy that an electron has to bring for the parts at rest, with no barrier or resonance calculated, and a negative one means that the step gives out energy. Single points in PySCF, in a triple-zeta basis with diffuse functions (quadruple zeta for CCSD(T)), on ωB97X-D3(BJ) structures, with a shared spin–orbit shift and, unless the value is vertical, zero-point energy. A member may never have been made. Each ion has the lowest form that any start reached. Other isomers weren't searched for, and may lie lower. Thresholds of attachment aren't checked against measurements."], "members": [{"member": "e⁻ + BH2(NH3) → BH2⁻ + NH3 (X = H)", "note": "The singlet of BH2⁻ lies too close to its triplet to be sure of its spin.", "ωB97M-V": 1.03, "PBE0-D3(BJ)": 1.04, "r²SCAN-D4": 0.92, "B2GP-PLYP-D3(BJ)": 1.09, "CCSD(T)": 1.02}, {"member": "e⁻ + BMe2(NH3) → BMe2⁻ + NH3 (X = Me)", "ωB97M-V": 0.73, "PBE0-D3(BJ)": 1.01, "r²SCAN-D4": 1.0, "B2GP-PLYP-D3(BJ)": 0.81, "CCSD(T)": 0.66}, {"member": "e⁻ + BCl2(NH3) → BCl2⁻ + NH3 (X = Cl)", "ωB97M-V": -0.36, "PBE0-D3(BJ)": 0.01, "r²SCAN-D4": 0.01, "B2GP-PLYP-D3(BJ)": -0.18, "CCSD(T)": -0.36}], "agreement": {"margin": 0.05, "all methods": {"on_each_member's_sign": {"agree": 2, "disagree": 0, "too_close_to_tell": 1}, "on_each_pair's_order": {"agree": 2, "disagree": 1}}, "PBE0-D3(BJ) against ωB97M-V": {"on_each_member's_sign": {"agree": 2, "disagree": 0, "too_close_to_tell": 1}, "on_each_pair's_order": {"agree": 2, "disagree": 0, "too_close_to_tell": 1}, "mean_difference": 0.22, "mean_absolute_difference_as_percent_of_the_mean_size": 31.1, "mean_absolute_difference_in_changes_between_members_as_percent_of_their_mean_size": 25.9}, "r²SCAN-D4 against ωB97M-V": {"on_each_member's_sign": {"agree": 2, "disagree": 0, "too_close_to_tell": 1}, "on_each_pair's_order": {"agree": 2, "disagree": 1}, "mean_difference": 0.177, "mean_absolute_difference_as_percent_of_the_mean_size": 35.4, "mean_absolute_difference_in_changes_between_members_as_percent_of_their_mean_size": 34.5}, "B2GP-PLYP-D3(BJ) against ωB97M-V": {"on_each_member's_sign": {"agree": 3, "disagree": 0}, "on_each_pair's_order": {"agree": 3, "disagree": 0}, "mean_difference": 0.107, "mean_absolute_difference_as_percent_of_the_mean_size": 15.1, "mean_absolute_difference_in_changes_between_members_as_percent_of_their_mean_size": 8.6}, "CCSD(T) against ωB97M-V": {"on_each_member's_sign": {"agree": 3, "disagree": 0}, "on_each_pair's_order": {"agree": 3, "disagree": 0}, "mean_difference": -0.0267, "mean_absolute_difference_as_percent_of_the_mean_size": 3.8, "mean_absolute_difference_in_changes_between_members_as_percent_of_their_mean_size": 5.0}}}]}